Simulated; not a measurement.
{"formula": "Ca3CeTh2As6", "space_group": "C2/m", "property": "relaxed structure and formation energy", "method": {"name": "r²SCAN+rVV10", "program": "our DFT code", "known_error": "On compounds with a large volume per atom in our tests, it missed measured formation enthalpies by 0.06 eV per atom and volumes by 1.7% on average. Its competing phases and elements may have used any of our builds. Put on one zero, their energies agreed within 0.13 meV per atom in nine of ten, but about one magnetic run in fifty ended in another state."}, "notes": ["A learned potential took the relaxation's first steps, and DFT finished it. No distortion of lower symmetry was looked for, except any that an order of spins or orbitals brings, so the crystal may be unstable against one.", "The values with spin–orbit coupling rest on a further run, with no atom moved. All the others leave it out. In our tests on ThN and ThTe, the coupling raised the formation energy by 0.01 eV per atom in our DFT code, but by 0.06 and 0.03 in VASP.", "The hull is built from a list of measured and predicted phases of these elements, in the same method. Most of those were relaxed by a learned potential and then loosely by DFT, which in a few left the potential's cell as it was.", "In our tests the cohesive energies of Th to Cm missed by up to 1 eV per atom.", "A label such as Ca1 counts that element's sites, in the structure's order.", "The formation energy is relative to fcc Ca, fcc Ce, fcc Th and grey As.", "Our list of phases has no other structure of this formula, so none was compared.", "r²SCAN leaves the 4f electron of trivalent Ce at the Fermi level, which can make an insulator a metal. A partly filled 4f shell has several states in r²SCAN, and a calculation can end in one that is up to 0.1 eV per atom above the lowest.", "Thorium has no stable isotope, so this crystal is radioactive."], "caution": "Some of these results are doubtful; see the notes after them.", "structure": {"cell": {"a": 7.384, "b": 12.787, "c": 7.273, "beta": 109.78}, "sites": [["Ca", "2a", 0, 0, 0], ["Ca", "4g", 0, 0.3331, 0], ["Ce", "2d", 0, 0.5, 0.5], ["Th", "4h", 0, 0.1667, 0.5], ["As", "4i", 0.2503, 0, 0.7392], ["As", "8j", 0.2446, 0.3353, 0.7398]], "relaxed_in": "r²SCAN+rVV10", "before_relaxation": {"source": "a calculated one from the Alexandria database", "space_group": "C2/m", "cell": {"a": 7.429, "b": 12.865, "c": 7.312, "beta": 109.8}, "sites": [["Ca", "2a", 0, 0, 0], ["Ca", "4g", 0, 0.333, 0], ["Ce", "2d", 0, 0.5, 0.5], ["Th", "4h", 0, 0.1666, 0.5], ["As", "4i", 0.2497, 0, 0.7383], ["As", "8j", 0.2445, 0.335, 0.7386]]}}, "values": {"formation_energy_eV_per_atom": -1.567, "energy_above_hull_meV_per_atom": 1, "cohesive_energy_eV_per_atom": 5.07, "band_gap_eV": 0.66, "gap_is_direct": false, "least_direct_gap_eV": 0.72, "density_g_per_cm3": 6.03, "volume_Å3_per_atom": 26.92, "magnetic_order": "none", "formation_energy_with_spin_orbit_eV_per_atom": -1.571, "band_gap_with_spin_orbit_eV": 0.59, "least_direct_gap_with_spin_orbit_eV": 0.6, "dimensions_of_bonding": 3, "is_polar": false, "nearest_neighbours_Å": {"Ce–As": 2.93, "Th–As": 2.97, "Ca–As": 3.03}, "neighbours": {"Ca1": "6 As (4 at 3.03 and 2 at 3.06 Å) [CaAs₆ octahedron]", "Ca2": "6 As (4 at 3.03 and 2 at 3.06 Å) [CaAs₆ octahedron]", "Ce": "6 As at 2.93 Å [CeAs₆ octahedron]", "Th": "6 As at 2.97 Å [ThAs₆ octahedron]", "As1": "1 Ce at 2.93 Å, 2 Th at 2.97 Å and 3 Ca (2 at 3.03 and 1 at 3.06 Å)", "As2": "1 Ce at 2.93 Å, 2 Th at 2.97 Å and 3 Ca (2 at 3.03 and 1 at 3.06 Å)"}, "lowest_mixture_of_other_formulas": [{"formula": "CaThAs2", "space_group": "R-3m", "share_of_atoms": 0.667, "formation_energy_eV_per_atom": -1.596, "structure_is_from": "Alexandria"}, {"formula": "CaCe5As6", "space_group": "C2/m", "share_of_atoms": 0.2, "formation_energy_eV_per_atom": -1.657, "structure_is_from": "Alexandria"}, {"formula": "CaAs", "space_group": "P-62m", "share_of_atoms": 0.133, "formation_energy_eV_per_atom": -1.292, "structure_is_from": "the Materials Project"}], "energy_above_that_mixture_meV_per_atom": 1}, "notes_on_the_results": {"notes": ["With a gap as narrow as this crystal's, r²SCAN+rVV10 can put the wrong valley lowest, as it does in Ge.", "Through its 6 As, each Ca shares edges with 6 Ca, 2 Ce and 4 Th, and corners with 2 Ce and 4 Th. Through its 6 As, Ce shares edges with 6 Ca and 6 Th, and corners with 6 Ca. Through its 6 As, Th shares edges with 6 Ca, 3 Ce and 3 Th, and corners with 6 Ca.", "No moments survive from a start with parallel spins.", "The band gap is indirect, from Γ to a point near k = (0.66, 0, −0.35). The least direct gap lies at Γ. Here k is in the reciprocal axes of the conventional cell.", "At its size, the gap in r²SCAN+rVV10 is typically 20 to 40% too narrow, by our tests, and can be under half the real one.", "Its Ce comes out tetravalent, with no moment, which is doubtful in a compound without N, O, F or Cl: in our tests Ce was trivalent in all 30 such compounds that had a gap and a measured structure, though most of their formulas ask for that. So the real crystal, if it exists, may have moments on Ce, and then a narrower gap or none, whatever the method's usual error."]}, "run_times": {"relaxation_and_ground_state": ["The learned potential PET-MAD, first guess at the structure, which DFT may not use (12 atoms): 13 s on 4 vCPUs (Intel Xeon).", "Our DFT code, r²SCAN+rVV10 single point, 2 runs (12 atoms): 19 s (36 k-points) and 30 s (30 k-points, spin-polarised) on 4 vCPUs (Intel Xeon).", "Our DFT code, r²SCAN+rVV10 single point, 2 runs (12 atoms): 9 s (192 k-points) and 10 s (5×5×5 k-mesh) on 16 vCPUs.", "Our DFT code, r²SCAN+rVV10 relaxation (12 atoms, 4×4×4 k-mesh, 4 steps): 15 s on 16 vCPUs (Intel Xeon).", "Our DFT code, r²SCAN+rVV10 single point with band energies, 2 runs (12 atoms, 80 k-points): 11 s (bands at 15 k-points) and 30 s (bands at 130 k-points) on 16 vCPUs (Intel Xeon).", "Our DFT code, r²SCAN+rVV10+SOC single point with band energies (12 atoms, 36 k-points, bands at 12 k-points): 37 s on 16 vCPUs (Intel Xeon).", "Together these used 34 vCPU-minutes."]}}